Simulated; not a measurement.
{"formula": "Ag3ClF2", "space_group": "Pmmn", "property": "band gap under pressure", "method": {"name": "r²SCAN, from cells of slightly less and more volume with the shape and atoms relaxed, at 0 K", "program": "dft", "known_error": "In our tests of r²SCAN on nine mostly stiff crystals without moments, the gap's dE/d ln V was on average 1.0 eV from the measured one and its dE/dP 7 meV per GPa, though a soft crystal's error per GPa can be many times that."}, "notes": ["The remaining notes are on the crystal's structure and ground state.", "r²SCAN puts Cu's and Ag's filled d levels too high, so such a compound's gap is typically 1 to 2 eV too narrow, and can close."], "caution": "Some of these results are doubtful; see the notes after them.", "values": {"gap_slope_with_pressure_meV_per_GPa": null, "gap_slope_with_log_volume_eV": null, "least_direct_gap_slope_with_log_volume_eV": null, "hydrostatic_bulk_modulus_GPa": 55.8}, "structure": {"origin_choice": 2, "cell": {"a": 5.122, "b": 10.284, "c": 3.79}, "sites": [["Ag", "2a", 0.25, 0.25, 0.2231], ["Ag", "4e", 0.25, 0.5556, 0.2326], ["Cl", "2b", 0.25, 0.75, 0.7528], ["F", "4e", 0.25, 0.0863, 0.7234]], "relaxed_in": "r²SCAN", "starting_structure": "a calculated one from the Open Quantum Materials Database"}, "ground_state": {"method": "r²SCAN", "program": "dft", "energy_above_hull_meV_per_atom": 3, "band_gap_eV": 0.49, "magnetic_order": "none"}, "notes_on_the_results": {"notes": ["With 2% less and more volume (steps of 0.02 in ln V), and the shape and atoms relaxed, the pressure changes by +1.10 and −1.13 GPa, which is a bulk modulus of 55.8 GPa. Each 1% of volume changes a by 0.39%, b by 0.62% and c by −0.02%.", "The r²SCAN gap changes by +42 meV when squeezed and by +7 meV when stretched. Those make no single slope. The squeezed side alone gives a dE/d ln V of −2.10 eV and the stretched side 0.34, and neither counts as a result.", "The least direct gap changes by +46 meV when squeezed and by −31 meV when stretched. Those make no single slope. The squeezed side alone gives a dE/d ln V of −2.28 eV and the stretched side −1.53, and neither counts as a result.", "Its elastic constants didn't settle whether the structure is mechanically stable, and these results are for it with its symmetry kept."]}, "run_times": {"this_property": ["r²SCAN relaxation in a fixed cell, 8 runs (12 atoms, 180 k-points): from 9 s (1 step) to 76 s (10 steps) on 16 vCPUs (Intel Xeon), summing to 3.4 min.", "r²SCAN single point with band energies, 3 runs (12 atoms): from 17 s (96 k-points, bands at 38 k-points) to 19 s (126 k-points, bands at 44 k-points) on 4 vCPUs (Intel Xeon), summing to 55 s.", "Together these used 57 vCPU-minutes."]}}